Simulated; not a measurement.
{"formula": "Cs2Ag2TiS4", "space_group": "P4_2/mcm", "property": "the band gap in LAK, TASK, mTASK or HLE17, semilocal stand-ins for a hybrid", "method": {"name": "a meta-GGA made for gaps, starting from the crystal as relaxed in r²SCAN+rVV10", "program": "VASP 6.6.1", "settings": {"functional": "mTASK"}, "run_in": "mTASK", "in_general": "Each meta-GGA is self-consistent on the ground state's structure and magnetic order, without spin–orbit coupling. Against measured gaps, our mean signed errors for s–p semiconductors and for insulators over 4.5 eV were: TASK +0.1 and −0.5 eV, mTASK +0.4 and +0.5, LAK −0.2 and −2.4, HLE17 −0.3 and −1.7, and r²SCAN −0.6 and −2.5. All were low for oxides with empty d shells, and TASK averaged −0.7 in oxides and fluorides. VASP gives the levels, and our own scripts find the band edges. Any check in GPAW calls Libxc through a wrapper of our own for LAK and HLE17, and makes some of its PAW files afresh."}, "values": {"band_gap_in_mTASK_in_eV": 2.39, "excess_of_the_least_direct_gap_over_the_band_gap_in_mTASK_in_eV": 0.05}, "structure": {"cell": {"a": 6.005, "c": 13.597}, "sites": [["Cs", "4i", 0.2714, 0.2714, 0], ["Ag", "4e", 0, 0.5, 0.25], ["Ti", "2b", 0, 0, 0.25], ["S", "8o", 0.2158, 0.2158, 0.3513]], "relaxed_in": "r²SCAN+rVV10", "starting_structure": "a measured one from the Crystallography Open Database"}, "notes_on_the_results": {"notes": ["Band gap in mTASK, by VASP, on the structure that r²SCAN+rVV10 gave: 2.39 eV, indirect, from M to Γ. The least direct gap is 2.43 eV, at M.", "Band gap in r²SCAN+rVV10 itself, by our DFT code in the ground state: 1.75 eV, indirect, from M to Γ."]}, "run_times": {"this_calculation": ["VASP, mTASK ground state and band-edge search (18 atoms, 18 k-points): 7.0 min on 16 vCPUs (Intel Xeon)."]}}